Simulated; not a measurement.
{"series": "Oxygen vacancies in amorphous Ga–Sn–Zn oxide (Ga:Sn:Zn = 1:2:4)", "what_changes": "the site, named by the metals about the O that was taken out", "about": "These values are gathered from the members' own records, and the series may have further members that aren't given here. A pair of members is compared in the methods that have both. The methods disagree on it if two put it in opposite orders, each by more than any stated margin, and it's otherwise too close to tell if one is within that margin. Signs are counted likewise. A percentage is null where the mean size is within the margin. Agreement between methods doesn't show that they're right.", "quantities": [{"quantity": "the level (+2/0) from the conduction edge, in eV", "methods_and_checks": ["Plane-wave PAW DFT, in periodic amorphous cells of 52 to 72 metal atoms that a learned potential quenched and r²SCAN relaxed. r²SCAN found the structures, and the hybrids are single points there. DD-PBE0 has 1/ε∞ of exact exchange, and HISS is a double range-separated hybrid. \"HSE06, relaxed\" is no single point, but has each structure converged again in HSE06. At each charge DFT relaxed starting structures about the site, and for a full shell that stayed there a learned potential proposed more. The lowest form at the site was taken, which needn't be the lowest in the cell. Where hops were searched, it then settled, step by step, into any lower minimum that it reaches with its electrons kept, either over less than 0.2 eV or, if that minimum is no hop away, by a way no higher than its lowest hop. Values are for the settled form unless they say otherwise. A vacancy lies at that O site of the perfect film which is left over when all O are matched to those by the least movement, so it can move while trapped electrons stay on some of the same metals. An ionised one often settles at another site, and its main level then includes that move. Annealing, which wasn't done, would let an ionised one find lower sites and the glass close up further about it, and so raise its levels. Where no other start held two electrons, some moved metals or an O by 1 to 3 Å to make room for them, and how fast such a form arises is unknown. A formation energy has the Fermi level at the conduction edge, counts O from ½O₂ and H from ½H₂ at rest, and has Kumagai and Oba's correction for a charge's images. A level (q/q′) is the Fermi level at which those charges tie. Levels are counted from the same method's conduction edge in the perfect cell, with its atoms at rest, so a negative one is in the gap and a positive one in the band. A site that has no such form, as one that traps nothing, has no value. A random sample of defects was repeated, across some tens of amorphous oxides of In or Sn with various other cations. From each method's conduction edge, 136 levels lay on average 0.53 eV higher in r²SCAN than in the RPA with G₀W₀'s edge, and 0.38 higher in HSE06 (20 and 14% of G₀W₀'s gap). DD-PBE0's and HISS's differed from the RPA's by 2 and 4% of it (root mean squares), though their gaps are 19 and 23% wider. None of those was a one-electron level, or that of a hydroxyl's own search. Shallow forms may ionise in a larger cell. Nothing that this method gives for defects in this film has been checked against measurements. Against six measured amorphous oxides with Sn or Mg, HSE06's gaps were on average 31% too narrow, and HISS's and DD-PBE0's 12 and 15% off (root mean squares). What follows is of the same method in oxides of In, Ga and Zn alone. We found no measured thermodynamic level or formation energy of this defect in an amorphous film, so those and their trends with composition are unchecked. In crystalline ZnO, each method makes the vacancy deep, with no stable +1 charge, as is observed. Its filled level's depth there was 32% (1.0 eV) less than its absorption peak's energy in HSE06, which misses our bar of 0.8 eV, and 9 to 11% less in DD-PBE0 and HISS. With no bar set, 53 neutral vacancies' filled levels in amorphous InGaZnO₄ were compared with the mean optical depths of states in two sorts of transistor, which were put down to vacancies only by comparison with DFT. On average HSE06's were 17 and 31% too shallow, DD-PBE0's 36 and 13% too deep, and HISS's within 15%. HSE06's gap of amorphous InGaZnO₄ is 21% under measured ones, and DD-PBE0's and HISS's are 8 to 9% over."], "members": [{"member": "cell 1, site 106 (SnZn3)", "r²SCAN": -0.09, "HSE06": -0.32, "DD-PBE0": -0.72, "HISS": -0.69, "HSE06, relaxed": -0.36}, {"member": "cell 1, site 114 (GaSnZn2)", "r²SCAN": -0.13, "HSE06": -0.31, "DD-PBE0": -0.7, "HISS": -0.58, "HSE06, relaxed": -0.35}, {"member": "cell 2, site 145 (SnZn3)", "note": "Its trapped form is shallow in r²SCAN.", "r²SCAN": 0.14, "HSE06": 0.0, "DD-PBE0": -0.38, "HISS": -0.24, "HSE06, relaxed": -0.05}, {"member": "cell 2, site 89 (Sn2Zn)", "r²SCAN": 0.4, "HSE06": 0.2, "DD-PBE0": -0.2, "HISS": -0.17, "HSE06, relaxed": 0.14}, {"member": "cell 3, site 75 (GaSn2)", "r²SCAN": -0.35, "HSE06": -0.61, "DD-PBE0": -1.02, "HISS": -0.96, "HSE06, relaxed": -0.66}, {"member": "cell 3, site 83 (Sn2Zn2)", "r²SCAN": 1.06, "HSE06": 0.85, "DD-PBE0": 0.47, "HISS": 0.63, "HSE06, relaxed": 0.79}, {"member": "cell 4, site 113 (GaSnZn)", "r²SCAN": -0.06, "HSE06": -0.27, "DD-PBE0": -0.67, "HISS": -0.62, "HSE06, relaxed": -0.3}, {"member": "cell 4, site 130 (Ga2Sn)", "r²SCAN": 1.28, "HSE06": 1.13, "DD-PBE0": 0.75, "HISS": 0.92, "HSE06, relaxed": 1.08}, {"member": "cell 5, site 118 (GaSnZn)", "r²SCAN": -0.39, "HSE06": -0.65, "DD-PBE0": -1.04, "HISS": -0.94, "HSE06, relaxed": -0.67}, {"member": "cell 5, site 131 (GaSnZn2)", "r²SCAN": 0.41, "HSE06": 0.18, "DD-PBE0": -0.21, "HISS": -0.15, "HSE06, relaxed": 0.14}, {"member": "cell 6, site 151 (GaSnZn2)", "note": "Its defect led to a lower form of the cell.", "r²SCAN": 0.5, "HSE06": 0.32, "DD-PBE0": -0.06, "HISS": 0.04, "HSE06, relaxed": 0.28}, {"member": "cell 6, site 159 (SnZn3)", "r²SCAN": 0.0, "HSE06": -0.22, "DD-PBE0": -0.62, "HISS": -0.57, "HSE06, relaxed": -0.26}], "agreement": {"margin": 0.05, "all methods": {"on_each_member's_sign": {"agree": 7, "disagree": 4, "too_close_to_tell": 1}, "on_each_pair's_order": {"agree": 59, "disagree": 0, "too_close_to_tell": 7}}, "HSE06 against r²SCAN": {"on_each_member's_sign": {"agree": 10, "disagree": 0, "too_close_to_tell": 2}, "on_each_pair's_order": {"agree": 60, "disagree": 0, "too_close_to_tell": 6}, "mean_difference": -0.206, "mean_absolute_difference_as_percent_of_the_mean_size": 51.4, "mean_absolute_difference_in_changes_between_members_as_percent_of_their_mean_size": 7.5}, "DD-PBE0 against r²SCAN": {"on_each_member's_sign": {"agree": 7, "disagree": 4, "too_close_to_tell": 1}, "on_each_pair's_order": {"agree": 60, "disagree": 0, "too_close_to_tell": 6}, "mean_difference": -0.598, "mean_absolute_difference_as_percent_of_the_mean_size": 149.1, "mean_absolute_difference_in_changes_between_members_as_percent_of_their_mean_size": 9.0}, "HISS against r²SCAN": {"on_each_member's_sign": {"agree": 7, "disagree": 3, "too_close_to_tell": 2}, "on_each_pair's_order": {"agree": 59, "disagree": 0, "too_close_to_tell": 7}, "mean_difference": -0.508, "mean_absolute_difference_as_percent_of_the_mean_size": 126.8, "mean_absolute_difference_in_changes_between_members_as_percent_of_their_mean_size": 16.8}, "HSE06, relaxed against r²SCAN": {"on_each_member's_sign": {"agree": 10, "disagree": 0, "too_close_to_tell": 2}, "on_each_pair's_order": {"agree": 60, "disagree": 0, "too_close_to_tell": 6}, "mean_difference": -0.249, "mean_absolute_difference_as_percent_of_the_mean_size": 62.2, "mean_absolute_difference_in_changes_between_members_as_percent_of_their_mean_size": 6.9}}}, {"quantity": "the level (+2/0) from the conduction edge once each charge has made the most downhill of its lowest few hops, if any, in eV", "methods_and_checks": ["Plane-wave PAW DFT, in periodic amorphous cells of 52 to 72 metal atoms that a learned potential quenched and r²SCAN relaxed. r²SCAN found the structures, and the hybrids are single points there. DD-PBE0 has 1/ε∞ of exact exchange, and HISS is a double range-separated hybrid. \"HSE06, relaxed\" is no single point, but has each structure converged again in HSE06. At each charge DFT relaxed starting structures about the site, and for a full shell that stayed there a learned potential proposed more. The lowest form at the site was taken, which needn't be the lowest in the cell. Where hops were searched, it then settled, step by step, into any lower minimum that it reaches with its electrons kept, either over less than 0.2 eV or, if that minimum is no hop away, by a way no higher than its lowest hop. Values are for the settled form unless they say otherwise. A vacancy lies at that O site of the perfect film which is left over when all O are matched to those by the least movement, so it can move while trapped electrons stay on some of the same metals. An ionised one often settles at another site, and its main level then includes that move. Annealing, which wasn't done, would let an ionised one find lower sites and the glass close up further about it, and so raise its levels. Where no other start held two electrons, some moved metals or an O by 1 to 3 Å to make room for them, and how fast such a form arises is unknown. A formation energy has the Fermi level at the conduction edge, counts O from ½O₂ and H from ½H₂ at rest, and has Kumagai and Oba's correction for a charge's images. A level (q/q′) is the Fermi level at which those charges tie. Levels are counted from the same method's conduction edge in the perfect cell, with its atoms at rest, so a negative one is in the gap and a positive one in the band. A site that has no such form, as one that traps nothing, has no value. A random sample of defects was repeated, across some tens of amorphous oxides of In or Sn with various other cations. From each method's conduction edge, 136 levels lay on average 0.53 eV higher in r²SCAN than in the RPA with G₀W₀'s edge, and 0.38 higher in HSE06 (20 and 14% of G₀W₀'s gap). DD-PBE0's and HISS's differed from the RPA's by 2 and 4% of it (root mean squares), though their gaps are 19 and 23% wider. None of those was a one-electron level, or that of a hydroxyl's own search. Shallow forms may ionise in a larger cell. Nothing that this method gives for defects in this film has been checked against measurements. Against six measured amorphous oxides with Sn or Mg, HSE06's gaps were on average 31% too narrow, and HISS's and DD-PBE0's 12 and 15% off (root mean squares). What follows is of the same method in oxides of In, Ga and Zn alone. We found no measured thermodynamic level or formation energy of this defect in an amorphous film, so those and their trends with composition are unchecked. In crystalline ZnO, each method makes the vacancy deep, with no stable +1 charge, as is observed. Its filled level's depth there was 32% (1.0 eV) less than its absorption peak's energy in HSE06, which misses our bar of 0.8 eV, and 9 to 11% less in DD-PBE0 and HISS. With no bar set, 53 neutral vacancies' filled levels in amorphous InGaZnO₄ were compared with the mean optical depths of states in two sorts of transistor, which were put down to vacancies only by comparison with DFT. On average HSE06's were 17 and 31% too shallow, DD-PBE0's 36 and 13% too deep, and HISS's within 15%. HSE06's gap of amorphous InGaZnO₄ is 21% under measured ones, and DD-PBE0's and HISS's are 8 to 9% over."], "members": [{"member": "cell 1, site 106 (SnZn3)", "r²SCAN": -0.09, "HSE06": -0.32, "DD-PBE0": -0.72, "HISS": -0.69, "HSE06, relaxed": -0.36}, {"member": "cell 1, site 114 (GaSnZn2)", "r²SCAN": 0.24, "HSE06": 0.07, "DD-PBE0": -0.32, "HISS": -0.18, "HSE06, relaxed": 0.03}, {"member": "cell 2, site 145 (SnZn3)", "note": "Its trapped form is shallow in r²SCAN.", "r²SCAN": -0.26, "HSE06": -0.46, "DD-PBE0": -0.85, "HISS": -0.78, "HSE06, relaxed": -0.5}, {"member": "cell 2, site 89 (Sn2Zn)", "r²SCAN": 0.4, "HSE06": 0.2, "DD-PBE0": -0.2, "HISS": -0.17, "HSE06, relaxed": 0.14}, {"member": "cell 3, site 75 (GaSn2)", "r²SCAN": -0.33, "HSE06": -0.61, "DD-PBE0": -1.02, "HISS": -1.0, "HSE06, relaxed": -0.64}, {"member": "cell 3, site 83 (Sn2Zn2)", "r²SCAN": 0.35, "HSE06": 0.14, "DD-PBE0": -0.25, "HISS": -0.15, "HSE06, relaxed": 0.08}, {"member": "cell 4, site 113 (GaSnZn)", "r²SCAN": 0.02, "HSE06": -0.18, "DD-PBE0": -0.58, "HISS": -0.55, "HSE06, relaxed": -0.22}, {"member": "cell 4, site 130 (Ga2Sn)", "r²SCAN": 1.22, "HSE06": 1.02, "DD-PBE0": 0.62, "HISS": 0.66, "HSE06, relaxed": 0.97}, {"member": "cell 5, site 118 (GaSnZn)", "r²SCAN": 0.01, "HSE06": -0.16, "DD-PBE0": -0.56, "HISS": -0.49, "HSE06, relaxed": -0.21}, {"member": "cell 5, site 131 (GaSnZn2)", "r²SCAN": 0.41, "HSE06": 0.18, "DD-PBE0": -0.21, "HISS": -0.15, "HSE06, relaxed": 0.14}, {"member": "cell 6, site 151 (GaSnZn2)", "note": "Its defect led to a lower form of the cell.", "r²SCAN": 0.5, "HSE06": 0.32, "DD-PBE0": -0.06, "HISS": 0.04, "HSE06, relaxed": 0.28}, {"member": "cell 6, site 159 (SnZn3)", "r²SCAN": 0.39, "HSE06": 0.18, "DD-PBE0": -0.21, "HISS": -0.15, "HSE06, relaxed": 0.14}], "agreement": {"margin": 0.05, "all methods": {"on_each_member's_sign": {"agree": 4, "disagree": 6, "too_close_to_tell": 2}, "on_each_pair's_order": {"agree": 55, "disagree": 0, "too_close_to_tell": 11}}, "HSE06 against r²SCAN": {"on_each_member's_sign": {"agree": 10, "disagree": 0, "too_close_to_tell": 2}, "on_each_pair's_order": {"agree": 59, "disagree": 0, "too_close_to_tell": 7}, "mean_difference": -0.207, "mean_absolute_difference_as_percent_of_the_mean_size": 58.8, "mean_absolute_difference_in_changes_between_members_as_percent_of_their_mean_size": 7.1}, "DD-PBE0 against r²SCAN": {"on_each_member's_sign": {"agree": 4, "disagree": 6, "too_close_to_tell": 2}, "on_each_pair's_order": {"agree": 59, "disagree": 0, "too_close_to_tell": 7}, "mean_difference": -0.602, "mean_absolute_difference_as_percent_of_the_mean_size": 171.1, "mean_absolute_difference_in_changes_between_members_as_percent_of_their_mean_size": 8.0}, "HISS against r²SCAN": {"on_each_member's_sign": {"agree": 4, "disagree": 5, "too_close_to_tell": 3}, "on_each_pair's_order": {"agree": 55, "disagree": 0, "too_close_to_tell": 11}, "mean_difference": -0.539, "mean_absolute_difference_as_percent_of_the_mean_size": 153.3, "mean_absolute_difference_in_changes_between_members_as_percent_of_their_mean_size": 16.3}, "HSE06, relaxed against r²SCAN": {"on_each_member's_sign": {"agree": 9, "disagree": 0, "too_close_to_tell": 3}, "on_each_pair's_order": {"agree": 59, "disagree": 0, "too_close_to_tell": 7}, "mean_difference": -0.251, "mean_absolute_difference_as_percent_of_the_mean_size": 71.3, "mean_absolute_difference_in_changes_between_members_as_percent_of_their_mean_size": 6.9}}}, {"quantity": "the level (+2/0) from the conduction edge with both charges at the chosen site, before any settling elsewhere, in eV", "methods_and_checks": ["Plane-wave PAW DFT, in periodic amorphous cells of 52 to 72 metal atoms that a learned potential quenched and r²SCAN relaxed. r²SCAN found the structures, and the hybrids are single points there. DD-PBE0 has 1/ε∞ of exact exchange, and HISS is a double range-separated hybrid. \"HSE06, relaxed\" is no single point, but has each structure converged again in HSE06. At each charge DFT relaxed starting structures about the site, and for a full shell that stayed there a learned potential proposed more. The lowest form at the site was taken, which needn't be the lowest in the cell. Where hops were searched, it then settled, step by step, into any lower minimum that it reaches with its electrons kept, either over less than 0.2 eV or, if that minimum is no hop away, by a way no higher than its lowest hop. Values are for the settled form unless they say otherwise. A vacancy lies at that O site of the perfect film which is left over when all O are matched to those by the least movement, so it can move while trapped electrons stay on some of the same metals. An ionised one often settles at another site, and its main level then includes that move. Annealing, which wasn't done, would let an ionised one find lower sites and the glass close up further about it, and so raise its levels. Where no other start held two electrons, some moved metals or an O by 1 to 3 Å to make room for them, and how fast such a form arises is unknown. A formation energy has the Fermi level at the conduction edge, counts O from ½O₂ and H from ½H₂ at rest, and has Kumagai and Oba's correction for a charge's images. A level (q/q′) is the Fermi level at which those charges tie. Levels are counted from the same method's conduction edge in the perfect cell, with its atoms at rest, so a negative one is in the gap and a positive one in the band. A site that has no such form, as one that traps nothing, has no value. A random sample of defects was repeated, across some tens of amorphous oxides of In or Sn with various other cations. From each method's conduction edge, 136 levels lay on average 0.53 eV higher in r²SCAN than in the RPA with G₀W₀'s edge, and 0.38 higher in HSE06 (20 and 14% of G₀W₀'s gap). DD-PBE0's and HISS's differed from the RPA's by 2 and 4% of it (root mean squares), though their gaps are 19 and 23% wider. None of those was a one-electron level, or that of a hydroxyl's own search. Shallow forms may ionise in a larger cell. Nothing that this method gives for defects in this film has been checked against measurements. Against six measured amorphous oxides with Sn or Mg, HSE06's gaps were on average 31% too narrow, and HISS's and DD-PBE0's 12 and 15% off (root mean squares). What follows is of the same method in oxides of In, Ga and Zn alone. We found no measured thermodynamic level or formation energy of this defect in an amorphous film, so those and their trends with composition are unchecked. In crystalline ZnO, each method makes the vacancy deep, with no stable +1 charge, as is observed. Its filled level's depth there was 32% (1.0 eV) less than its absorption peak's energy in HSE06, which misses our bar of 0.8 eV, and 9 to 11% less in DD-PBE0 and HISS. With no bar set, 53 neutral vacancies' filled levels in amorphous InGaZnO₄ were compared with the mean optical depths of states in two sorts of transistor, which were put down to vacancies only by comparison with DFT. On average HSE06's were 17 and 31% too shallow, DD-PBE0's 36 and 13% too deep, and HISS's within 15%. HSE06's gap of amorphous InGaZnO₄ is 21% under measured ones, and DD-PBE0's and HISS's are 8 to 9% over."], "members": [{"member": "cell 1, site 106 (SnZn3)", "r²SCAN": -0.09, "HSE06": -0.32, "DD-PBE0": -0.72, "HISS": -0.69, "HSE06, relaxed": -0.36}, {"member": "cell 1, site 114 (GaSnZn2)", "r²SCAN": -0.13, "HSE06": -0.31, "DD-PBE0": -0.7, "HISS": -0.58, "HSE06, relaxed": -0.35}, {"member": "cell 2, site 145 (SnZn3)", "note": "Its trapped form is shallow in r²SCAN.", "r²SCAN": 0.14, "HSE06": 0.0, "DD-PBE0": -0.38, "HISS": -0.24, "HSE06, relaxed": -0.05}, {"member": "cell 2, site 89 (Sn2Zn)", "r²SCAN": 0.06, "HSE06": -0.17, "DD-PBE0": -0.58, "HISS": -0.55, "HSE06, relaxed": -0.24}, {"member": "cell 3, site 75 (GaSn2)", "r²SCAN": -0.35, "HSE06": -0.61, "DD-PBE0": -1.02, "HISS": -0.96, "HSE06, relaxed": -0.66}, {"member": "cell 3, site 83 (Sn2Zn2)", "r²SCAN": 0.13, "HSE06": -0.06, "DD-PBE0": -0.44, "HISS": -0.3, "HSE06, relaxed": -0.11}, {"member": "cell 4, site 113 (GaSnZn)", "r²SCAN": -0.06, "HSE06": -0.27, "DD-PBE0": -0.67, "HISS": -0.62, "HSE06, relaxed": -0.3}, {"member": "cell 5, site 118 (GaSnZn)", "r²SCAN": -0.39, "HSE06": -0.65, "DD-PBE0": -1.04, "HISS": -0.94, "HSE06, relaxed": -0.67}, {"member": "cell 5, site 131 (GaSnZn2)", "r²SCAN": 0.41, "HSE06": 0.18, "DD-PBE0": -0.21, "HISS": -0.15, "HSE06, relaxed": 0.14}, {"member": "cell 6, site 151 (GaSnZn2)", "note": "Its defect led to a lower form of the cell.", "r²SCAN": 0.5, "HSE06": 0.32, "DD-PBE0": -0.06, "HISS": 0.04, "HSE06, relaxed": 0.28}, {"member": "cell 6, site 159 (SnZn3)", "r²SCAN": 0.0, "HSE06": -0.22, "DD-PBE0": -0.62, "HISS": -0.57, "HSE06, relaxed": -0.26}], "agreement": {"margin": 0.05, "all methods": {"on_each_member's_sign": {"agree": 5, "disagree": 5, "too_close_to_tell": 1}, "on_each_pair's_order": {"agree": 46, "disagree": 0, "too_close_to_tell": 9}}, "HSE06 against r²SCAN": {"on_each_member's_sign": {"agree": 7, "disagree": 2, "too_close_to_tell": 2}, "on_each_pair's_order": {"agree": 48, "disagree": 0, "too_close_to_tell": 7}, "mean_difference": -0.212, "mean_absolute_difference_as_percent_of_the_mean_size": 103.1, "mean_absolute_difference_in_changes_between_members_as_percent_of_their_mean_size": 13.2}, "DD-PBE0 against r²SCAN": {"on_each_member's_sign": {"agree": 5, "disagree": 5, "too_close_to_tell": 1}, "on_each_pair's_order": {"agree": 48, "disagree": 0, "too_close_to_tell": 7}, "mean_difference": -0.605, "mean_absolute_difference_as_percent_of_the_mean_size": 294.7, "mean_absolute_difference_in_changes_between_members_as_percent_of_their_mean_size": 16.4}, "HISS against r²SCAN": {"on_each_member's_sign": {"agree": 5, "disagree": 4, "too_close_to_tell": 2}, "on_each_pair's_order": {"agree": 46, "disagree": 0, "too_close_to_tell": 9}, "mean_difference": -0.525, "mean_absolute_difference_as_percent_of_the_mean_size": 255.8, "mean_absolute_difference_in_changes_between_members_as_percent_of_their_mean_size": 28.8}, "HSE06, relaxed against r²SCAN": {"on_each_member's_sign": {"agree": 7, "disagree": 2, "too_close_to_tell": 2}, "on_each_pair's_order": {"agree": 48, "disagree": 0, "too_close_to_tell": 7}, "mean_difference": -0.255, "mean_absolute_difference_as_percent_of_the_mean_size": 123.9, "mean_absolute_difference_in_changes_between_members_as_percent_of_their_mean_size": 13.4}}}, {"quantity": "the formation energy at charge +2, in eV", "methods_and_checks": ["Plane-wave PAW DFT, in periodic amorphous cells of 52 to 72 metal atoms that a learned potential quenched and r²SCAN relaxed. r²SCAN found the structures, and the hybrids are single points there. DD-PBE0 has 1/ε∞ of exact exchange, and HISS is a double range-separated hybrid. \"HSE06, relaxed\" is no single point, but has each structure converged again in HSE06. At each charge DFT relaxed starting structures about the site, and for a full shell that stayed there a learned potential proposed more. The lowest form at the site was taken, which needn't be the lowest in the cell. Where hops were searched, it then settled, step by step, into any lower minimum that it reaches with its electrons kept, either over less than 0.2 eV or, if that minimum is no hop away, by a way no higher than its lowest hop. Values are for the settled form unless they say otherwise. A vacancy lies at that O site of the perfect film which is left over when all O are matched to those by the least movement, so it can move while trapped electrons stay on some of the same metals. An ionised one often settles at another site, and its main level then includes that move. Annealing, which wasn't done, would let an ionised one find lower sites and the glass close up further about it, and so raise its levels. Where no other start held two electrons, some moved metals or an O by 1 to 3 Å to make room for them, and how fast such a form arises is unknown. A formation energy has the Fermi level at the conduction edge, counts O from ½O₂ and H from ½H₂ at rest, and has Kumagai and Oba's correction for a charge's images. A level (q/q′) is the Fermi level at which those charges tie. Levels are counted from the same method's conduction edge in the perfect cell, with its atoms at rest, so a negative one is in the gap and a positive one in the band. A site that has no such form, as one that traps nothing, has no value. A random sample of defects was repeated, across some tens of amorphous oxides of In or Sn with various other cations. From each method's conduction edge, 136 levels lay on average 0.53 eV higher in r²SCAN than in the RPA with G₀W₀'s edge, and 0.38 higher in HSE06 (20 and 14% of G₀W₀'s gap). DD-PBE0's and HISS's differed from the RPA's by 2 and 4% of it (root mean squares), though their gaps are 19 and 23% wider. None of those was a one-electron level, or that of a hydroxyl's own search. Shallow forms may ionise in a larger cell. Nothing that this method gives for defects in this film has been checked against measurements. Against six measured amorphous oxides with Sn or Mg, HSE06's gaps were on average 31% too narrow, and HISS's and DD-PBE0's 12 and 15% off (root mean squares). What follows is of the same method in oxides of In, Ga and Zn alone. We found no measured thermodynamic level or formation energy of this defect in an amorphous film, so those and their trends with composition are unchecked. In crystalline ZnO, each method makes the vacancy deep, with no stable +1 charge, as is observed. Its filled level's depth there was 32% (1.0 eV) less than its absorption peak's energy in HSE06, which misses our bar of 0.8 eV, and 9 to 11% less in DD-PBE0 and HISS. With no bar set, 53 neutral vacancies' filled levels in amorphous InGaZnO₄ were compared with the mean optical depths of states in two sorts of transistor, which were put down to vacancies only by comparison with DFT. On average HSE06's were 17 and 31% too shallow, DD-PBE0's 36 and 13% too deep, and HISS's within 15%. HSE06's gap of amorphous InGaZnO₄ is 21% under measured ones, and DD-PBE0's and HISS's are 8 to 9% over."], "members": [{"member": "cell 1, site 106 (SnZn3)", "r²SCAN": 2.77, "HSE06": 2.95, "DD-PBE0": 3.79, "HISS": 3.98, "HSE06, relaxed": 3.03}, {"member": "cell 1, site 114 (GaSnZn2)", "r²SCAN": 4.4, "HSE06": 4.67, "DD-PBE0": 5.51, "HISS": 5.7, "HSE06, relaxed": 4.73}, {"member": "cell 2, site 145 (SnZn3)", "r²SCAN": 3.7, "HSE06": 3.88, "DD-PBE0": 4.72, "HISS": 4.87, "HSE06, relaxed": 3.97}, {"member": "cell 2, site 89 (Sn2Zn)", "r²SCAN": 2.68, "HSE06": 2.8, "DD-PBE0": 3.64, "HISS": 3.84, "HSE06, relaxed": 2.94}, {"member": "cell 3, site 75 (GaSn2)", "r²SCAN": 3.53, "HSE06": 3.76, "DD-PBE0": 4.58, "HISS": 4.64, "HSE06, relaxed": 3.87}, {"member": "cell 3, site 83 (Sn2Zn2)", "note": "Its own metals are GaSnZn2.", "r²SCAN": 1.72, "HSE06": 1.88, "DD-PBE0": 2.7, "HISS": 2.71, "HSE06, relaxed": 2.03}, {"member": "cell 4, site 113 (GaSnZn)", "r²SCAN": 3.35, "HSE06": 3.53, "DD-PBE0": 4.36, "HISS": 4.51, "HSE06, relaxed": 3.6}, {"member": "cell 4, site 130 (Ga2Sn)", "note": "Its own metals are SnZn3.", "r²SCAN": 2.16, "HSE06": 2.35, "DD-PBE0": 3.19, "HISS": 3.32, "HSE06, relaxed": 2.45}, {"member": "cell 5, site 118 (GaSnZn)", "r²SCAN": 4.48, "HSE06": 4.87, "DD-PBE0": 5.72, "HISS": 5.96, "HSE06, relaxed": 4.93}, {"member": "cell 5, site 131 (GaSnZn2)", "r²SCAN": 2.56, "HSE06": 2.8, "DD-PBE0": 3.64, "HISS": 3.85, "HSE06, relaxed": 2.9}, {"member": "cell 6, site 151 (GaSnZn2)", "note": "Its defect led to a lower form of the cell.", "r²SCAN": 2.68, "HSE06": 2.89, "DD-PBE0": 3.75, "HISS": 4.01, "HSE06, relaxed": 2.96}, {"member": "cell 6, site 159 (SnZn3)", "r²SCAN": 3.31, "HSE06": 3.53, "DD-PBE0": 4.37, "HISS": 4.59, "HSE06, relaxed": 3.62}], "agreement": {"margin": 0.05, "all methods": {"on_each_member's_sign": {"agree": 12, "disagree": 0}, "on_each_pair's_order": {"agree": 61, "disagree": 0, "too_close_to_tell": 5}}, "HSE06 against r²SCAN": {"on_each_member's_sign": {"agree": 12, "disagree": 0}, "on_each_pair's_order": {"agree": 63, "disagree": 0, "too_close_to_tell": 3}, "mean_difference": 0.214, "mean_absolute_difference_as_percent_of_the_mean_size": 6.9, "mean_absolute_difference_in_changes_between_members_as_percent_of_their_mean_size": 7.3}, "DD-PBE0 against r²SCAN": {"on_each_member's_sign": {"agree": 12, "disagree": 0}, "on_each_pair's_order": {"agree": 62, "disagree": 0, "too_close_to_tell": 4}, "mean_difference": 1.05, "mean_absolute_difference_as_percent_of_the_mean_size": 33.8, "mean_absolute_difference_in_changes_between_members_as_percent_of_their_mean_size": 7.9}, "HISS against r²SCAN": {"on_each_member's_sign": {"agree": 12, "disagree": 0}, "on_each_pair's_order": {"agree": 61, "disagree": 0, "too_close_to_tell": 5}, "mean_difference": 1.22, "mean_absolute_difference_as_percent_of_the_mean_size": 39.2, "mean_absolute_difference_in_changes_between_members_as_percent_of_their_mean_size": 14.4}, "HSE06, relaxed against r²SCAN": {"on_each_member's_sign": {"agree": 12, "disagree": 0}, "on_each_pair's_order": {"agree": 63, "disagree": 0, "too_close_to_tell": 3}, "mean_difference": 0.307, "mean_absolute_difference_as_percent_of_the_mean_size": 9.9, "mean_absolute_difference_in_changes_between_members_as_percent_of_their_mean_size": 6.0}}}, {"quantity": "the formation energy at charge 0, in eV", "methods_and_checks": ["Plane-wave PAW DFT, in periodic amorphous cells of 52 to 72 metal atoms that a learned potential quenched and r²SCAN relaxed. r²SCAN found the structures, and the hybrids are single points there. DD-PBE0 has 1/ε∞ of exact exchange, and HISS is a double range-separated hybrid. \"HSE06, relaxed\" is no single point, but has each structure converged again in HSE06. At each charge DFT relaxed starting structures about the site, and for a full shell that stayed there a learned potential proposed more. The lowest form at the site was taken, which needn't be the lowest in the cell. Where hops were searched, it then settled, step by step, into any lower minimum that it reaches with its electrons kept, either over less than 0.2 eV or, if that minimum is no hop away, by a way no higher than its lowest hop. Values are for the settled form unless they say otherwise. A vacancy lies at that O site of the perfect film which is left over when all O are matched to those by the least movement, so it can move while trapped electrons stay on some of the same metals. An ionised one often settles at another site, and its main level then includes that move. Annealing, which wasn't done, would let an ionised one find lower sites and the glass close up further about it, and so raise its levels. Where no other start held two electrons, some moved metals or an O by 1 to 3 Å to make room for them, and how fast such a form arises is unknown. A formation energy has the Fermi level at the conduction edge, counts O from ½O₂ and H from ½H₂ at rest, and has Kumagai and Oba's correction for a charge's images. A level (q/q′) is the Fermi level at which those charges tie. Levels are counted from the same method's conduction edge in the perfect cell, with its atoms at rest, so a negative one is in the gap and a positive one in the band. A site that has no such form, as one that traps nothing, has no value. A random sample of defects was repeated, across some tens of amorphous oxides of In or Sn with various other cations. From each method's conduction edge, 136 levels lay on average 0.53 eV higher in r²SCAN than in the RPA with G₀W₀'s edge, and 0.38 higher in HSE06 (20 and 14% of G₀W₀'s gap). DD-PBE0's and HISS's differed from the RPA's by 2 and 4% of it (root mean squares), though their gaps are 19 and 23% wider. None of those was a one-electron level, or that of a hydroxyl's own search. Shallow forms may ionise in a larger cell. Nothing that this method gives for defects in this film has been checked against measurements. Against six measured amorphous oxides with Sn or Mg, HSE06's gaps were on average 31% too narrow, and HISS's and DD-PBE0's 12 and 15% off (root mean squares). What follows is of the same method in oxides of In, Ga and Zn alone. We found no measured thermodynamic level or formation energy of this defect in an amorphous film, so those and their trends with composition are unchecked. In crystalline ZnO, each method makes the vacancy deep, with no stable +1 charge, as is observed. Its filled level's depth there was 32% (1.0 eV) less than its absorption peak's energy in HSE06, which misses our bar of 0.8 eV, and 9 to 11% less in DD-PBE0 and HISS. With no bar set, 53 neutral vacancies' filled levels in amorphous InGaZnO₄ were compared with the mean optical depths of states in two sorts of transistor, which were put down to vacancies only by comparison with DFT. On average HSE06's were 17 and 31% too shallow, DD-PBE0's 36 and 13% too deep, and HISS's within 15%. HSE06's gap of amorphous InGaZnO₄ is 21% under measured ones, and DD-PBE0's and HISS's are 8 to 9% over."], "members": [{"member": "cell 1, site 106 (SnZn3)", "r²SCAN": 2.58, "HSE06": 2.31, "DD-PBE0": 2.34, "HISS": 2.61, "HSE06, relaxed": 2.3}, {"member": "cell 1, site 114 (GaSnZn2)", "r²SCAN": 4.13, "HSE06": 4.04, "DD-PBE0": 4.11, "HISS": 4.53, "HSE06, relaxed": 4.03}, {"member": "cell 2, site 145 (SnZn3)", "note": "Its trapped form is shallow in r²SCAN.", "r²SCAN": 3.99, "HSE06": 3.87, "DD-PBE0": 3.96, "HISS": 4.39, "HSE06, relaxed": 3.88}, {"member": "cell 2, site 89 (Sn2Zn)", "r²SCAN": 3.48, "HSE06": 3.2, "DD-PBE0": 3.24, "HISS": 3.5, "HSE06, relaxed": 3.21}, {"member": "cell 3, site 75 (GaSn2)", "r²SCAN": 2.82, "HSE06": 2.53, "DD-PBE0": 2.55, "HISS": 2.72, "HSE06, relaxed": 2.56}, {"member": "cell 3, site 83 (Sn2Zn2)", "r²SCAN": 3.85, "HSE06": 3.59, "DD-PBE0": 3.64, "HISS": 3.96, "HSE06, relaxed": 3.62}, {"member": "cell 4, site 113 (GaSnZn)", "r²SCAN": 3.23, "HSE06": 2.99, "DD-PBE0": 3.02, "HISS": 3.27, "HSE06, relaxed": 2.99}, {"member": "cell 4, site 130 (Ga2Sn)", "r²SCAN": 4.72, "HSE06": 4.62, "DD-PBE0": 4.69, "HISS": 5.15, "HSE06, relaxed": 4.62}, {"member": "cell 5, site 118 (GaSnZn)", "r²SCAN": 3.7, "HSE06": 3.58, "DD-PBE0": 3.65, "HISS": 4.08, "HSE06, relaxed": 3.59}, {"member": "cell 5, site 131 (GaSnZn2)", "r²SCAN": 3.38, "HSE06": 3.17, "DD-PBE0": 3.22, "HISS": 3.54, "HSE06, relaxed": 3.17}, {"member": "cell 6, site 151 (GaSnZn2)", "note": "Its defect led to a lower form of the cell.", "r²SCAN": 3.68, "HSE06": 3.53, "DD-PBE0": 3.62, "HISS": 4.08, "HSE06, relaxed": 3.51}, {"member": "cell 6, site 159 (SnZn3)", "r²SCAN": 3.3, "HSE06": 3.09, "DD-PBE0": 3.13, "HISS": 3.45, "HSE06, relaxed": 3.1}], "agreement": {"margin": 0.05, "all methods": {"on_each_member's_sign": {"agree": 12, "disagree": 0}, "on_each_pair's_order": {"agree": 61, "disagree": 2, "too_close_to_tell": 3}}, "HSE06 against r²SCAN": {"on_each_member's_sign": {"agree": 12, "disagree": 0}, "on_each_pair's_order": {"agree": 63, "disagree": 0, "too_close_to_tell": 3}, "mean_difference": -0.195, "mean_absolute_difference_as_percent_of_the_mean_size": 5.5, "mean_absolute_difference_in_changes_between_members_as_percent_of_their_mean_size": 13.1}, "DD-PBE0 against r²SCAN": {"on_each_member's_sign": {"agree": 12, "disagree": 0}, "on_each_pair's_order": {"agree": 62, "disagree": 0, "too_close_to_tell": 4}, "mean_difference": -0.141, "mean_absolute_difference_as_percent_of_the_mean_size": 3.9, "mean_absolute_difference_in_changes_between_members_as_percent_of_their_mean_size": 16.5}, "HISS against r²SCAN": {"on_each_member's_sign": {"agree": 12, "disagree": 0}, "on_each_pair's_order": {"agree": 61, "disagree": 2, "too_close_to_tell": 3}, "mean_difference": 0.202, "mean_absolute_difference_as_percent_of_the_mean_size": 6.1, "mean_absolute_difference_in_changes_between_members_as_percent_of_their_mean_size": 32.5}, "HSE06, relaxed against r²SCAN": {"on_each_member's_sign": {"agree": 12, "disagree": 0}, "on_each_pair's_order": {"agree": 63, "disagree": 0, "too_close_to_tell": 3}, "mean_difference": -0.19, "mean_absolute_difference_as_percent_of_the_mean_size": 5.3, "mean_absolute_difference_in_changes_between_members_as_percent_of_their_mean_size": 12.1}}}, {"quantity": "the barrier of the lowest hop found at charge +2 (the vacancy moves), in eV", "methods_and_checks": ["Plane-wave PAW DFT, in periodic amorphous cells of 52 to 72 metal atoms that a learned potential quenched and r²SCAN relaxed. r²SCAN found the structures, and the hybrids are single points there. DD-PBE0 has 1/ε∞ of exact exchange, and HISS is a double range-separated hybrid. \"HSE06, relaxed\" is no single point, but has each structure converged again in HSE06. At each charge DFT relaxed starting structures about the site, and for a full shell that stayed there a learned potential proposed more. The lowest form at the site was taken, which needn't be the lowest in the cell. Where hops were searched, it then settled, step by step, into any lower minimum that it reaches with its electrons kept, either over less than 0.2 eV or, if that minimum is no hop away, by a way no higher than its lowest hop. Values are for the settled form unless they say otherwise. A vacancy lies at that O site of the perfect film which is left over when all O are matched to those by the least movement, so it can move while trapped electrons stay on some of the same metals. An ionised one often settles at another site, and its main level then includes that move. Annealing, which wasn't done, would let an ionised one find lower sites and the glass close up further about it, and so raise its levels. Where no other start held two electrons, some moved metals or an O by 1 to 3 Å to make room for them, and how fast such a form arises is unknown. A hop moves an O or H by over 1.5 Å to another site, or changes what an H is bonded to. It keeps any trapped electrons at every minimum and saddle on its way, and in r²SCAN has a barrier back of at least 0.15 eV. Its barrier is r²SCAN's highest saddle over the start, with no zero-point energy or correction for images. Where it has several, those within 0.1 eV of that one were tested too, and some lower ones, as where its prefactor is large. Its rate adds the waiting time over any of them that lengthens the wait by a quarter or more in some method. An untested one may still be the slowest. A rate is along that one way, and counts no time in any minimum but the start. A hop's end may fall further. A single hop may be undone, so these aren't the activation energies of diffusion. A hop is a site's lowest of its sort in r²SCAN, even where the defect would sooner ionise. A site has no value where none of that sort was converged, and may have none where its search suggests a lower one, so those that have one needn't be typical. Nor has it one in a method in which the hop is shallow, with a filled level at its start or a counted saddle over the conduction edge or within 0.3 eV of it. A random sample of defects was repeated, across some tens of amorphous oxides of In or Sn with various other cations. Against the RPA at the same structures, 227 barriers differed by 14% of their mean in r²SCAN, 8% in HSE06, 7% in DD-PBE0 and 18% in HISS (root mean squares). On average r²SCAN's were 7% lower, and HISS's 7% higher. The following tests are of the same methods in amorphous In–Ga–Zn oxides, and not in this film. Converged again in cells eight times as large, in r²SCAN at the lower cutoff, 61 barriers moved by 0.10 eV (root mean square; 12% of their mean), and most where the defect rearranges the film widely. Nine more had saddles whose filled level lay over r²SCAN's conduction edge or within 0.3 eV of it, and at least four of those ionised. Even with their electrons kept at the defect, the nine fell by 25% on average (17% in HSE06 at those structures), and two by over 75%. Nothing that this method gives for defects in this film has been checked against measurements. Against six measured amorphous oxides with Sn or Mg, HSE06's gaps were on average 31% too narrow, and HISS's and DD-PBE0's 12 and 15% off (root mean squares). What follows is of the same method in oxides of In, Ga and Zn alone. We found no measured barrier or rate that is known to be this defect's, so these values are unchecked. Models of films' anneals and transistors' drift that were built on like calculations have missed their tests against measurements."], "members": [{"member": "cell 1, site 106 (SnZn3)", "r²SCAN": 0.35, "HSE06": 0.4, "DD-PBE0": 0.41, "HISS": 0.5, "HSE06, relaxed": 0.4}, {"member": "cell 1, site 114 (GaSnZn2)", "r²SCAN": 0.45, "HSE06": 0.41, "DD-PBE0": 0.39, "HISS": 0.3, "HSE06, relaxed": 0.41}, {"member": "cell 2, site 145 (SnZn3)", "r²SCAN": 0.35, "HSE06": 0.35, "DD-PBE0": 0.34, "HISS": 0.32, "HSE06, relaxed": 0.36}, {"member": "cell 2, site 89 (Sn2Zn)", "r²SCAN": 0.61, "HSE06": 0.66, "DD-PBE0": 0.67, "HISS": 0.74, "HSE06, relaxed": 0.65}, {"member": "cell 3, site 75 (GaSn2)", "r²SCAN": 0.23, "HSE06": 0.26, "DD-PBE0": 0.29, "HISS": 0.41, "HSE06, relaxed": 0.26}, {"member": "cell 3, site 83 (Sn2Zn2)", "note": "Its own metals are GaSnZn2.", "r²SCAN": 0.86, "HSE06": 0.96, "DD-PBE0": 1.0, "HISS": 1.19, "HSE06, relaxed": 0.96}, {"member": "cell 4, site 113 (GaSnZn)", "r²SCAN": 0.39, "HSE06": 0.4, "DD-PBE0": 0.42, "HISS": 0.45, "HSE06, relaxed": 0.4}, {"member": "cell 4, site 130 (Ga2Sn)", "note": "Its own metals are SnZn3.", "r²SCAN": 1.43, "HSE06": 1.45, "DD-PBE0": 1.47, "HISS": 1.58, "HSE06, relaxed": 1.45}, {"member": "cell 5, site 118 (GaSnZn)", "r²SCAN": 0.91, "HSE06": 0.84, "DD-PBE0": 0.87, "HISS": 0.99, "HSE06, relaxed": 0.84}, {"member": "cell 5, site 131 (GaSnZn2)", "r²SCAN": 0.98, "HSE06": 0.96, "DD-PBE0": 0.95, "HISS": 0.86, "HSE06, relaxed": 0.95}, {"member": "cell 6, site 151 (GaSnZn2)", "note": "Its defect led to a lower form of the cell.", "r²SCAN": 0.78, "HSE06": 0.82, "DD-PBE0": 0.83, "HISS": 0.88, "HSE06, relaxed": 0.82}, {"member": "cell 6, site 159 (SnZn3)", "r²SCAN": 0.29, "HSE06": 0.29, "DD-PBE0": 0.29, "HISS": 0.31, "HSE06, relaxed": 0.29}], "agreement": {"margin": 0.05, "all methods": {"on_each_member's_sign": {"agree": 12, "disagree": 0}, "on_each_pair's_order": {"agree": 49, "disagree": 7, "too_close_to_tell": 10}}, "HSE06 against r²SCAN": {"on_each_member's_sign": {"agree": 12, "disagree": 0}, "on_each_pair's_order": {"agree": 57, "disagree": 0, "too_close_to_tell": 9}, "mean_difference": 0.0142, "mean_absolute_difference_as_percent_of_the_mean_size": 5.6, "mean_absolute_difference_in_changes_between_members_as_percent_of_their_mean_size": 12.8}, "DD-PBE0 against r²SCAN": {"on_each_member's_sign": {"agree": 12, "disagree": 0}, "on_each_pair's_order": {"agree": 54, "disagree": 0, "too_close_to_tell": 12}, "mean_difference": 0.025, "mean_absolute_difference_as_percent_of_the_mean_size": 7.6, "mean_absolute_difference_in_changes_between_members_as_percent_of_their_mean_size": 15.6}, "HISS against r²SCAN": {"on_each_member's_sign": {"agree": 12, "disagree": 0}, "on_each_pair's_order": {"agree": 50, "disagree": 7, "too_close_to_tell": 9}, "mean_difference": 0.075, "mean_absolute_difference_as_percent_of_the_mean_size": 19.7, "mean_absolute_difference_in_changes_between_members_as_percent_of_their_mean_size": 37.2}, "HSE06, relaxed against r²SCAN": {"on_each_member's_sign": {"agree": 12, "disagree": 0}, "on_each_pair's_order": {"agree": 56, "disagree": 0, "too_close_to_tell": 10}, "mean_difference": 0.0133, "mean_absolute_difference_as_percent_of_the_mean_size": 5.8, "mean_absolute_difference_in_changes_between_members_as_percent_of_their_mean_size": 12.6}}}, {"quantity": "the barrier of the lowest hop found at charge 0 (the vacancy moves), in eV", "methods_and_checks": ["Plane-wave PAW DFT, in periodic amorphous cells of 52 to 72 metal atoms that a learned potential quenched and r²SCAN relaxed. r²SCAN found the structures, and the hybrids are single points there. DD-PBE0 has 1/ε∞ of exact exchange, and HISS is a double range-separated hybrid. \"HSE06, relaxed\" is no single point, but has each structure converged again in HSE06. At each charge DFT relaxed starting structures about the site, and for a full shell that stayed there a learned potential proposed more. The lowest form at the site was taken, which needn't be the lowest in the cell. Where hops were searched, it then settled, step by step, into any lower minimum that it reaches with its electrons kept, either over less than 0.2 eV or, if that minimum is no hop away, by a way no higher than its lowest hop. Values are for the settled form unless they say otherwise. A vacancy lies at that O site of the perfect film which is left over when all O are matched to those by the least movement, so it can move while trapped electrons stay on some of the same metals. An ionised one often settles at another site, and its main level then includes that move. Annealing, which wasn't done, would let an ionised one find lower sites and the glass close up further about it, and so raise its levels. Where no other start held two electrons, some moved metals or an O by 1 to 3 Å to make room for them, and how fast such a form arises is unknown. A hop moves an O or H by over 1.5 Å to another site, or changes what an H is bonded to. It keeps any trapped electrons at every minimum and saddle on its way, and in r²SCAN has a barrier back of at least 0.15 eV. Its barrier is r²SCAN's highest saddle over the start, with no zero-point energy or correction for images. Where it has several, those within 0.1 eV of that one were tested too, and some lower ones, as where its prefactor is large. Its rate adds the waiting time over any of them that lengthens the wait by a quarter or more in some method. An untested one may still be the slowest. A rate is along that one way, and counts no time in any minimum but the start. A hop's end may fall further. A single hop may be undone, so these aren't the activation energies of diffusion. A hop is a site's lowest of its sort in r²SCAN, even where the defect would sooner ionise. A site has no value where none of that sort was converged, and may have none where its search suggests a lower one, so those that have one needn't be typical. Nor has it one in a method in which the hop is shallow, with a filled level at its start or a counted saddle over the conduction edge or within 0.3 eV of it. A random sample of defects was repeated, across some tens of amorphous oxides of In or Sn with various other cations. Against the RPA at the same structures, 227 barriers differed by 14% of their mean in r²SCAN, 8% in HSE06, 7% in DD-PBE0 and 18% in HISS (root mean squares). On average r²SCAN's were 7% lower, and HISS's 7% higher. The following tests are of the same methods in amorphous In–Ga–Zn oxides, and not in this film. Converged again in cells eight times as large, in r²SCAN at the lower cutoff, 61 barriers moved by 0.10 eV (root mean square; 12% of their mean), and most where the defect rearranges the film widely. Nine more had saddles whose filled level lay over r²SCAN's conduction edge or within 0.3 eV of it, and at least four of those ionised. Even with their electrons kept at the defect, the nine fell by 25% on average (17% in HSE06 at those structures), and two by over 75%. Nothing that this method gives for defects in this film has been checked against measurements. Against six measured amorphous oxides with Sn or Mg, HSE06's gaps were on average 31% too narrow, and HISS's and DD-PBE0's 12 and 15% off (root mean squares). What follows is of the same method in oxides of In, Ga and Zn alone. We found no measured barrier or rate that is known to be this defect's, so these values are unchecked. Models of films' anneals and transistors' drift that were built on like calculations have missed their tests against measurements."], "members": [{"member": "cell 1, site 106 (SnZn3)", "note": "In r²SCAN it would probably ionise first.", "DD-PBE0": 2.15, "HISS": 2.6}, {"member": "cell 2, site 145 (SnZn3)", "note": "In r²SCAN it would probably ionise first.", "HSE06": 0.54, "DD-PBE0": 0.55, "HISS": 0.57, "HSE06, relaxed": 0.53}, {"member": "cell 3, site 75 (GaSn2)", "note": "In r²SCAN it would probably ionise first.", "HSE06": 3.36, "DD-PBE0": 3.5, "HISS": 3.89, "HSE06, relaxed": 3.26}, {"member": "cell 3, site 83 (Sn2Zn2)", "DD-PBE0": 0.89}, {"member": "cell 4, site 113 (GaSnZn)", "note": "In r²SCAN it would probably ionise first.", "DD-PBE0": 1.81}, {"member": "cell 4, site 130 (Ga2Sn)", "note": "In r²SCAN it would probably ionise first.", "r²SCAN": 0.77, "HSE06": 0.73, "DD-PBE0": 0.73, "HISS": 0.67, "HSE06, relaxed": 0.72}, {"member": "cell 5, site 118 (GaSnZn)", "HSE06": 1.58, "DD-PBE0": 1.68, "HISS": 1.89, "HSE06, relaxed": 1.6}, {"member": "cell 6, site 159 (SnZn3)", "note": "In r²SCAN it would probably ionise first.", "HSE06": 0.99, "HSE06, relaxed": 0.98}]}]}